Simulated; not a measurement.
{"molecule": "Zr(NCO)(NMe2)3", "what": "The cross section and rate for the ionisation of tris(dimethylamido)(isocyanato)zirconium by electrons, with its polarisability, in the gas", "formula": "C7H18N4OZr", "ligands": {"NCO": "isocyanato", "NMe2": "dimethylamido"}, "about": "Each species is calculated as one molecule in vacuum, in its lowest form found. Molecules are chosen to fill series, and some have never been made.", "series": ["The ions of Zr(NMe2)3X, in the gas", "The ions of Zr(NCO)X3, in the gas", "The ions of Zr(NCO)₄₋ₙ(NMe2)ₙ, in the gas"], "method": {"structure": "The lowest form found of the neutral, a singlet, from starts that the learned potential OrbMol-v2 proposed. It was relaxed in ωB97X-D3(BJ), in PySCF.", "cross_section": "The binary-encounter-Bethe (BEB) model of Kim and Rudd (Phys. Rev. A 50, 3954), a formula with no fitted constant, on the binding and kinetic energies of Hartree–Fock orbitals from PySCF 2.15.1. Those are in def2-TZVP. The level with the largest share (99%) of the orbital that ωB97X-D3(BJ)'s ion lacks is moved to ωB97M-V's vertical ionisation energy, as is any that lies above that, and the others keep Hartree–Fock's energies, which are often too deep. The rates depend strongly on those levels, so they're rougher than the peak. It's the total over all the ions that a collision gives, but leaves out excitation followed by autoionisation. Orbitals of like energies are listed together. Atoms beyond Ne have that basis uncontracted, and SBKJC core potentials, after Huo and Kim (Chem. Phys. Lett. 319, 576). Ionisation from those cores is left out.", "on_G₀W₀'s_levels": "The same sum, on ωB97X-D3(BJ)'s orbitals in that basis, with their binding energies from PySCF's G₀W₀ (density-fitted, by analytic continuation), and with no level moved. Each estimates a band of the photoelectron spectrum, without spin–orbit coupling, though beyond about 20 eV a real band often breaks up into satellites. Levels that DFT puts deeper than 40 eV only keep DFT's energies, and are marked so. A level's make-up is Löwdin's, in the free atoms' orbitals.", "dipole_and_polarisability": "ωB97M-V without its VV10 term, in PySCF, with all electrons in x2c-TZVPPall and diffuse functions. The polarisability is the electronic part alone, from the dipole in small static fields."}, "checks_against_measurements": ["On 1 measured peak cross section of a transition metal's compound, BEB on Hartree–Fock's levels is off by 0.30 Å² (2.0%), but that is too few to judge. BEB on G₀W₀'s levels is off by 9.7%.", "The rates, and the cross sections away from the peak, aren't checked.", "On 23 measured first photoelectron bands of transition metals' compounds (mostly closed shells), G₀W₀ is off by a mean of 0.25 eV (2.6%) and at most 0.7 eV, which passes the limit of 5% that was set beforehand. Their deeper levels aren't checked.", "On 16 measured polarisabilities (of hydrides, halides, three metallocenes and OsO4), ωB97M-V is off by a mean of 0.31 Å³ (3.6%), which passes the limit of 6% that was set beforehand, as do its trends. It had no case like this one, so this counts as unchecked."], "vertical_ionisation_energy_eV": {"ωB97M-V": 8.2, "PBE0-D3(BJ)": 7.83, "r²SCAN-D4": 7.51, "B2GP-PLYP-D3(BJ)": 8.17}, "Hartree–Fock_orbitals_[binding_eV,kinetic_eV,electrons]": [[9.6, 40.0, 6, "moved to the ionisation energy"], [11.3, 48.3, 4], [12.2, 42.0, 2], [12.7, 41.9, 4], [14.2, 33.5, 6], [14.9, 27.4, 6], [16.4, 34.8, 6], [16.6, 43.9, 4], [17.0, 28.0, 10], [17.2, 44.8, 2], [17.6, 37.4, 2], [19.3, 68.2, 2], [22.5, 40.0, 6], [26.0, 36.8, 6], [32.0, 47.6, 6], [32.6, 59.2, 2], [38.7, 74.5, 2], [41.6, 40.3, 6], [68.7, 27.7, 2], [306.7, 436.0, 14], [422.7, 601.9, 8], [559.8, 794.4, 2]], "BEB_cross_section_Å²": {"10 eV": 1.01, "12 eV": 2.19, "15 eV": 4.62, "20 eV": 10.7, "30 eV": 20.5, "50 eV": 29.1, "70 eV": 31.3, "100 eV": 30.9, "200 eV": 25.0, "500 eV": 14.9, "1000 eV": 9.06}, "its_peak": {"eV": 78, "Å²": 31.5}, "BEB_rate_coefficient_for_Maxwellian_electrons_m³_per_s": {"kT = 2 eV": {"value": 1.2e-15, "with_the_methods'_highest_and_lowest_ionisation_energies": [1.2e-15, 1.8e-15]}, "kT = 3 eV": {"value": 7.5e-15, "with_the_methods'_highest_and_lowest_ionisation_energies": [7.5e-15, 9.8e-15]}, "kT = 5 eV": {"value": 4.2e-14, "with_the_methods'_highest_and_lowest_ionisation_energies": [4.2e-14, 4.9e-14]}, "kT = 10 eV": {"value": 2.1e-13, "with_the_methods'_highest_and_lowest_ionisation_energies": [2.1e-13, 2.3e-13]}}, "on_G₀W₀'s_levels": {"G₀W₀_levels_[binding_eV,kinetic_eV,electrons,make-up]": [[8.5, 41.6, 6, "66% N 2p"], [10.2, 50.8, 4, "54% N 2p, 35% O 2p"], [11.0, 43.7, 2, "47% N 2p, 20% C 2p"], [11.4, 43.6, 4, "41% N 2p"], [13.2, 33.9, 6, "52% C 2p, 33% H 1s"], [14.0, 28.1, 6, "59% C 2p, 38% H 1s"], [14.7, 45.3, 4, "41% O 2p, 38% C 2p"], [14.8, 52.3, 2, "43% N 2p"], [15.1, 38.2, 2, "42% C 2p, 31% N 2p"], [15.2, 33.4, 4, "49% C 2p, 25% N 2p"], [15.6, 28.5, 10, "50% C 2p, 24% H 1s"], [16.1, 31.8, 2, "44% C 2p, 21% H 1s"], [16.5, 65.8, 2, "45% O 2p"], [19.9, 41.1, 6, "32% H 1s, 22% C 2p"], [23.0, 38.0, 6, "47% C 2s, 31% H 1s"], [27.1, 48.4, 6, "41% N 2s, 26% C 2s"], [27.3, 60.2, 2, "43% N 2s, 25% C 2p"], [32.6, 75.7, 2, "56% O 2s"], [36.2, 40.1, 6, "94% Zr 4p"], [60.2, 27.7, 2, "95% Zr 4s", "DFT's"], [280.6, 435.5, 14, "99% C 1s", "DFT's"], [391.6, 601.3, 8, "100% N 1s", "DFT's"], [523.1, 793.8, 2, "100% O 1s", "DFT's"]], "BEB_cross_section_Å²": {"10 eV": 0.715, "12 eV": 2.21, "15 eV": 5.32, "20 eV": 12.9, "30 eV": 24.0, "50 eV": 33.3, "70 eV": 35.4, "100 eV": 34.7, "200 eV": 27.8, "500 eV": 16.4, "1000 eV": 9.97}, "its_peak": {"eV": 76, "Å²": 35.5}, "BEB_rate_coefficient_for_Maxwellian_electrons_m³_per_s": {"kT = 2 eV": 1.2e-15, "kT = 3 eV": 8.2e-15, "kT = 5 eV": 4.9e-14, "kT = 10 eV": 2.5e-13}, "agreement": "Its first level, at 8.50 eV, is 4% above ωB97M-V's vertical ionisation energy. Its peak is 13% above that on Hartree–Fock's levels, and its rate at kT = 3 eV is 9% above theirs."}, "in_ωB97M-V": {"dipole_moment_D": 4.5, "mean_polarisability_Å³": 25.7}, "atoms_in_ωB97X-D3(BJ)_Å": "Zr 0.000 0.000 0.000; O -3.926 0.967 1.948; C -2.894 0.717 1.434; N -1.847 0.463 0.914; C 1.544 0.988 2.221; N 1.435 -0.210 1.407; C 2.310 -1.283 1.819; H 1.299 0.797 3.282; H 2.558 1.431 2.176; H 0.838 1.765 1.866; H 2.167 -2.160 1.170; H 3.376 -0.988 1.757; H 2.114 -1.595 2.864; C -0.606 -2.810 -0.181; N -0.156 -1.727 -1.037; C 0.013 -2.104 -2.422; H -0.733 -2.455 0.862; H -1.585 -3.216 -0.499; H 0.119 -3.646 -0.150; H -0.931 -2.480 -2.863; H 0.344 -1.236 -3.013; H 0.773 -2.900 -2.538; C -0.489 1.708 -2.268; N 0.540 1.476 -1.269; C 1.668 2.374 -1.368; H -0.110 1.560 -3.298; H -1.331 1.001 -2.131; H -0.915 2.727 -2.202; H 2.401 2.151 -0.578; H 1.361 3.433 -1.262; H 2.184 2.276 -2.343", "run_times": ["ωB97X-D3(BJ) relaxations of a neutral species, with its vibrations, and its single points in four functionals and with spin–orbit coupling, and its ions at that structure, its Hartree–Fock orbitals and its dipole in small fields, in PySCF (31 atoms): 3,102 s on 16 vCPUs (AMD EPYC).", "ωB97X-D3(BJ) single points of a neutral and its cation, with the neutral's Hartree–Fock orbitals and G0W0 levels, in PySCF (31 atoms): 473 s on 16 vCPUs (Intel Xeon)."]}